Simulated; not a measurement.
{"formula": "TlBr", "space_group": "Pm-3m", "property": "relaxed structure and ground state", "method": {"name": "LDA", "program": "dft", "in_general": "The crystal is relaxed with density functional theory in a plane-wave PAW code, using LDA, the local density approximation, with spin. DFT starts from a learned potential's guess (PET-MAD or PET-OMat) where that lies near the starting structure, and from the starting structure too where the guess goes far. A few collinear magnetic orders are tried wherever a moment survives, and the relaxation keeps the starting symmetry unless such an order lowers it. All this is at 0 K, for perfectly ordered crystals, without zero-point energy, spin–orbit coupling, a Hubbard U or long-range dispersion forces.", "caveats": ["Spin–orbit coupling, which is left out, may narrow this gap. In our tests on 202 insulators with thallium, pooled over methods from PBE and r²SCAN to hybrids and G₀W₀, it took 0.15 eV off the gap in the median, and up to 1.0.", "Its PAW files were made for PBE, and in tests two programs' LDA formation energies typically differed by 0.01 eV per atom, and by 0.02 in oxides."]}, "structure": {"cell": {"a": 3.839}, "sites": [["Tl", "1a", 0, 0, 0], ["Br", "1b", 0.5, 0.5, 0.5]], "relaxed_in": "LDA", "starting_structure": "a measured one from the Crystallography Open Database", "before_relaxation": {"space_group": "Pm-3m", "cell": {"a": 3.98}, "sites": [["Tl", "1a", 0, 0, 0], ["Br", "1b", 0.5, 0.5, 0.5]]}}, "values": {"volume_Å3_per_atom": 28.29, "density_g_per_cm3": 8.34, "formation_energy_eV_per_atom": -0.746, "band_gap_eV": 1.36, "least_direct_gap_eV": 1.36, "magnetic_order": "none"}, "measured": ["Measured at an unlisted temperature: a = 3.980 Å (Wyckoff, Crystal Structures, volume 1, 1963; COD 9008825). The relaxed volume is 10.3% smaller."], "notes_on_the_results": {"notes": ["Relaxed TlBr: space group Pm-3m, 2 atoms in the primitive cell, 28.29 Å³ per atom, 8.34 g/cm³", "Neighbours: Tl has 8 Br at 3.32 Å [TlBr₈ cube]. Br has 8 Tl at 3.32 Å. The shortest Tl–Tl distance is 3.84 Å.", "Formation energy: −0.746 eV per atom, from hcp Tl (space group P6_3/mmc) and solid Br₂ (space group Cmce).", "Magnetism: no moments survive from a start with parallel spins.", "Band gap (LDA): 1.36 eV, direct, at X. Spin–orbit coupling, which is left out, may narrow this gap. In our tests on 202 insulators with thallium, pooled over methods from PBE and r²SCAN to hybrids and G₀W₀, it took 0.15 eV off the gap in the median, and up to 1.0."]}, "run_times": {"this_calculation": ["LDA single point (2 atoms, 128 k-points, spin-polarised): 1 s on 4 vCPUs (Intel Xeon).", "LDA relaxation, 2 runs (2 atoms): 2 s (128 k-points, 6 steps) and 3 s (686 k-points, 4 steps) on 4 vCPUs (Intel Xeon).", "LDA single point with band energies, 2 runs (2 atoms, 256 k-points): 1 s (bands at 73 k-points) and 1 s (bands at 19 k-points) on 4 vCPUs (Intel Xeon).", "Together these used 32 vCPU-seconds."]}}